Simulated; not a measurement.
{"formula": "Y2MoO4(SeO3)2", "space_group": "P-1", "property": "relaxed structure and formation energy", "method": {"name": "r²SCAN", "program": "dft", "known_error": "On oxides and halides in our tests, it missed measured formation enthalpies by 0.07 eV per atom and volumes by 1% on average. Its competing phases and elements may have used any of our builds. Put on one zero, their energies agreed within 0.13 meV per atom in nine of ten, but about one magnetic run in fifty ended in another state."}, "notes": ["A learned potential took the relaxation's first steps, and DFT finished it. No distortion of lower symmetry was looked for, except any that an order of spins or orbitals brings, so the crystal may be unstable against one.", "The hull is built from a list of measured and predicted phases of these elements, in the same method. Most of those were relaxed by a learned potential and then loosely by DFT, which in a few left the potential's cell as it was.", "In our tests the cohesive energies of 22 transition metals missed by 0.4 eV per atom on average, and a compound carries its elements' errors in proportion.", "A label such as Y1 counts that element's sites, in the structure's order.", "Our list of phases has no other structure of this formula, so none was compared.", "In a wide-gap oxide of Ti, V, Nb, Ta, Mo or W, the gap in r²SCAN is typically 0 to 15% below the measured edge of absorption, by our tests."], "values": {"formation_energy_eV_per_atom": -2.307, "energy_above_hull_meV_per_atom": 0, "cohesive_energy_eV_per_atom": 5.46, "band_gap_eV": 3.47, "gap_is_direct": false, "least_direct_gap_eV": 3.5, "density_g_per_cm3": 4.86, "volume_Å3_per_atom": 13.47, "magnetic_order": "none", "dimensions_of_bonding": 3, "is_polar": false, "nearest_neighbours_Å": {"Se–O": 1.69, "Mo–O": 1.75, "Y–O": 2.32}, "neighbours": {"Y1 and Y2": "8 O at 2.32 to 2.47 Å", "Mo": "4 O (1 at 1.75, 2 at 1.76 and 1 at 1.81 Å) [MoO₄ tetrahedron, angles 102 to 116°]", "Se1 and Se2": "3 O at 1.69 to 1.76 Å [SeO₃ trigonal pyramid]", "O1, O2, O5, O8 and O9": "1 Se at 1.70 to 1.76 Å and 2 Y at 2.32 to 2.47 Å", "O3": "1 Mo at 1.81 Å and 2 Y at 2.33 and 2.36 Å", "O4, O7 and O10": "1 Mo at 1.75 to 1.76 Å and 1 Y at 2.32 to 2.45 Å", "O6": "1 Se at 1.69 Å and 1 Y at 2.38 Å"}, "shortest_distances_of_other_pairs_Å": {"Y–Mo": 3.65, "Y–Y": 3.73, "Mo–Mo": 3.77}, "lowest_mixture_of_other_formulas": [{"formula": "Y2(SeO3)3", "space_group": "P-1", "share_of_atoms": 0.622, "formation_energy_eV_per_atom": -2.039, "structure_is_by_analogy": true}, {"formula": "Y2Mo3O12", "space_group": "C2/c", "share_of_atoms": 0.378, "formation_energy_eV_per_atom": -2.729, "structure_is_by_analogy": true}], "energy_above_that_mixture_meV_per_atom": -8}, "structure": {"cell": {"a": 5.29, "b": 6.729, "c": 12.158, "alpha": 86.07, "beta": 83.93, "gamma": 69.92}, "sites": [["Y", "2i", 0.0881, 0.3871, 0.3525], ["Y", "2i", 0.167, 0.1962, 0.0474], ["Mo", "2i", 0.3647, 0.7759, 0.4369], ["Se", "2i", 0.2578, 0.9229, 0.7743], ["Se", "2i", 0.4, 0.6044, 0.1319], ["O", "2i", 0.1145, 0.727, 0.7803], ["O", "2i", 0.1298, 0.9965, 0.9053], ["O", "2i", 0.1442, 0.622, 0.4717], ["O", "2i", 0.1699, 0.0298, 0.391], ["O", "2i", 0.177, 0.5601, 0.0463], ["O", "2i", 0.1881, 0.6681, 0.2482], ["O", "2i", 0.3442, 0.3442, 0.6519], ["O", "2i", 0.4124, 0.2198, 0.2014], ["O", "2i", 0.4441, 0.8381, 0.0793], ["O", "2i", 0.4834, 0.7855, 0.5657]], "relaxed_in": "r²SCAN", "before_relaxation": {"source": "a guess, made by putting other elements into another crystal's structure, and relaxing or resizing it with learned potentials", "space_group": "P-1", "cell": {"a": 5.293, "b": 6.722, "c": 12.206, "alpha": 85.97, "beta": 83.84, "gamma": 69.92}, "sites": [["Y", "2i", 0.088, 0.3868, 0.3525], ["Y", "2i", 0.166, 0.1952, 0.0476], ["Mo", "2i", 0.3637, 0.7764, 0.4372], ["Se", "2i", 0.2587, 0.9241, 0.7741], ["Se", "2i", 0.4004, 0.604, 0.1322], ["O", "2i", 0.1129, 0.7287, 0.7806], ["O", "2i", 0.1303, 0.9973, 0.905], ["O", "2i", 0.1414, 0.6237, 0.471], ["O", "2i", 0.1697, 0.0296, 0.3899], ["O", "2i", 0.1815, 0.5601, 0.0446], ["O", "2i", 0.1847, 0.6677, 0.2473], ["O", "2i", 0.3464, 0.346, 0.6519], ["O", "2i", 0.4117, 0.2189, 0.2015], ["O", "2i", 0.4442, 0.8385, 0.079], ["O", "2i", 0.4833, 0.7856, 0.5655]]}}, "notes_on_the_results": {"notes": ["Through its 8 O, Y1 shares edges with 2 Y, and corners with 5 Mo and 3 Se. Through its 8 O, Y2 shares edges with 4 Y and 1 Se, and corners with 6 Se. Through its 4 O, Mo shares corners with 5 Y. Through its 3 O, Se1 shares an edge with 1 Y, and corners with 4 Y. Through its 3 O, Se2 shares corners with 5 Y.", "The formation energy is relative to hcp Y (ferromagnetic in r²SCAN, unlike the real metal; the moments lower that metal by about 40 meV per Y atom), bcc Mo, trigonal Se and O₂ molecules.", "The relaxed crystal is itself among the listed phases, one built by analogy with a form of Nd₂MoSe₂O₁₀.", "No moments survive from a start with parallel spins.", "The band gap is indirect, from Γ to a point near k = (0.09, −0.21, 0.43). The least direct gap lies at Γ. Here k is in the reciprocal axes of the conventional cell."]}, "run_times": {"relaxation_and_ground_state": ["The learned potential PET-MAD, first guess at the structure, which DFT may not use (30 atoms): 17 s on 4 vCPUs (AMD EPYC).", "r²SCAN single point, 2 runs (30 atoms): 14 s (24 k-points, spin-polarised) and 19 s (112 k-points) on 16 vCPUs (AMD EPYC).", "r²SCAN relaxation (30 atoms, 24 k-points, 7 steps): 15 s on 16 vCPUs (AMD EPYC).", "r²SCAN single point with band energies, 3 runs (30 atoms, 24 k-points): from 8 s (bands at 15 k-points) to 25 s (bands at 108 k-points) on 16 vCPUs (AMD EPYC), summing to 44 s.", "Together these used 26 vCPU-minutes."]}}